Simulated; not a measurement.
{"formula": "IrSbAs", "space_group": "P2_1/c", "property": "point defect", "of": {"defect": "Sb vacancy"}, "method": {"name": "HSE06 supercell at one k-point, with the atoms held where r²SCAN left them after a search in PBEsol, and corrected for its size", "program": "VASP 6.6.1, with our DFT code for the band gap and the permittivities, our DFT code for the step to the valence-band top, our DFT code for the search for higher spins, and pydefect 0.10.1 for the correction", "known_error": "This sort of defect wasn't checked systematically, but donors' levels deeper than 0.1 eV were 0.3 eV from measured ones on average, and anion vacancies' 0.5 eV. Any check of this hybrid's levels against measurement, here or in the notes, used r²SCAN's step from the supercell's highest filled level to the valence-band top. None was repeated with the hybrid's own step, which is used here. That step is calculated in our DFT code, and is taken to be the same in VASP."}, "notes": ["Charges from +3 to −3 were calculated, in a supercell of 48 atoms whose images lie 9.5 Å apart. There, at one mean-value k-point, away from Γ, VASP relaxed 22 defect structures with PBEsol, and then, with r²SCAN, the best at each charge that the defect held. A relaxation stops, often at its first step in the second functional, once it is predicted to gain under 4 meV more in the first or 8 meV in the second, and that gain is counted. One that runs out of steps may have up to 50 meV left. The size correction (after Kumagai and Oba) uses a static permittivity of 26 to 28 by axis."], "caution": "Some of these results are doubtful; see the notes after them.", "values": {"host_band_gap_eV": 1.27, "stable_charges": null, "transition_levels": [{"charges": "+3/+1", "above_valence_band_eV": null, "below_conduction_band_eV": null}, {"charges": "+1/0", "above_valence_band_eV": 0.39, "below_conduction_band_eV": 0.89}, {"charges": "0/-1", "above_valence_band_eV": 0.57, "below_conduction_band_eV": 0.71}, {"charges": "-1/-2", "above_valence_band_eV": null, "below_conduction_band_eV": null}]}, "structure": {"cell": {"a": 6.383, "b": 6.344, "c": 6.442, "beta": 113.64}, "sites": [["Ir", "4e", 0.2153, 0.008, 0.204], ["Sb", "4e", 0.3459, 0.6276, 0.1301], ["As", "4e", 0.1524, 0.136, 0.8226]], "relaxed_in": "r²SCAN", "starting_structure": "a calculated one from the Alexandria database"}, "ground_state": {"method": "r²SCAN", "program": "our DFT code", "energy_above_hull_meV_per_atom": 0, "magnetic_order": "none"}, "notes_on_the_results": {"notes": ["VASP then ran HSE06 on five of the defect's structures and on the perfect cell, with the atoms held. Those are the states that were stable in r²SCAN or might become so, and the hybrid hasn't tested any other charge. The valence-band top is the perfect cell's highest level, moved by HSE06's own step from its k-point to the true top, and the gap of 1.3 eV is HSE06's by our DFT code. These values leave out spin–orbit coupling, which narrows the ground state's gap by 0.05 eV. The step from the perfect cell's highest filled level to the valence-band top is 0.23 eV, by two HSE06 runs in our DFT code on r²SCAN's structures: the perfect supercell at its one k-point, and the crystal's own cell on a k-mesh. Having only one k-point shifts that level, usually downwards through the exact exchange, and counting the step from it cancels that error.", "A carrier is widely spread in the hybrid. In so small a cell its exchange with itself and the size correction then make its level too deep, so that isn't settled.", "As the Fermi level rises through the gap, the defect's charge seems to go from +3 to +1, then 0, then −1, then −2. (+3/+1) isn't settled, and came out 0.00 eV above the valence-band top and 1.27 eV below the conduction-band bottom. It takes more than one electron at once, and there the charge +2 lies at most 0.00 eV higher (which is what a free hole adds to the charge of +1), so the size of any negative U isn't known. (+1/0) lies 0.39 eV above the valence-band top and 0.89 eV below the conduction-band bottom. (0/−1) lies 0.57 eV above the valence-band top and 0.71 eV below the conduction-band bottom. (−1/−2) isn't settled, and came out 0.79 eV above the valence-band top and 0.48 eV below the conduction-band bottom.", "Counting from the valence-band top, the study from r²SCAN's energies, in the same gap, has (0/−1) at 0.63 eV; (−1/−2) at 0.96 eV.", "At a charge of +1, its 3 nearest Ir (at first 2.67 Å away) move about 0.05 Å outwards, and its nearest As (at first 2.66 Å away) moves about 0.15 Å outwards. At a charge of 0, with one unpaired electron and 45% of the atoms' spin on one Ir, its 3 nearest Ir (at first 2.67 Å away) move about 0.1 Å outwards, and its nearest As (at first 2.66 Å away) moves about 0.1 Å outwards. At a charge of −1, with two unpaired electrons and 55% of the atoms' spin on two Ir and one As, its 3 nearest Ir (at first 2.67 Å away) move about 0.1 Å outwards, and its nearest As (at first 2.66 Å away) moves about 0.15 Å inwards. At a charge of +3, its 3 nearest Ir (at first 2.67 Å away) move about 0.1 Å outwards, and its nearest As (at first 2.66 Å away) moves about 0.3 Å outwards. At a charge of −2, with one unpaired electron and 40% of the atoms' spin on one Ir, its 3 nearest Ir (at first 2.67 Å away) move about 0.1 Å outwards, and its nearest As (at first 2.66 Å away) moves about 0.25 Å inwards.", "Where a closed shell's last filled and first empty orbitals lay close in energy and were at least partly localised, our DFT code relaxed it in r²SCAN both without spin and as a triplet. For the charge of +1, where they lay 0.42 eV apart, the triplet was then relaxed in VASP too, and there it lies 0.04 eV higher than the closed shell once the spread carriers have moved with the band edges (0.22 eV higher before). So the spin at +1 is unsure in r²SCAN. Our DFT code then ran HSE06 on both spins, each held at its own structure in r²SCAN. In HSE06 the triplet at +1 is 0.14 eV higher than the closed shell. That is too near for HSE06 to settle the spin. No state with opposed spins and no net moment was sought.", "At a charge of +3 a carrier has a wide orbital, which in so small a cell gains up to 0.14 eV too much by exchange with itself, so it may be bound that much less.", "This method has missed carriers that trap themselves on low-spin Co in its oxides, so it may miss one on Ir here, and a level near a band edge may in truth be deeper. That near the valence-band top, and at so high a charge, (+3/+1) may not lie in the gap at all, given the error of the correction for the cell's size.", "Each charge's spin was chosen at a k-point that splits degenerate levels, and in PBEsol unless another came close there or a triplet was run as above, so a higher one may be the true one.", "In r²SCAN another spin lay about as low at a charge of −1. The hybrid wasn't run with that spin, so such a charge may be more stable than it seems here.", "The charge 0 is stable by only 0.09 eV, which is within this method's error, so it may not be stable at all.", "The remaining notes are on the crystal's structure and ground state.", "Without spin–orbit coupling, a narrow gap in r²SCAN of a compound of Sb, Te, Hg or Tl can be too wide as well as too narrow."]}, "run_times": {"this_property": ["Our DFT code, r²SCAN single point (12 atoms, 40 k-points): 13 s on 4 vCPUs (AMD EPYC).", "Our DFT code, HSE06 single point with band energies (12 atoms, 72 k-points, bands at 5 k-points): 4.0 min on 16 vCPUs (AMD EPYC).", "Our DFT code, r²SCAN single point with band energies (12 atoms, 80 k-points, bands at 4 k-points): 13 s on 4 vCPUs (AMD EPYC).", "Our DFT code, r²SCAN DFPT Γ-point phonons, permittivity and Born charges with their ground state (12 atoms, 96 k-points, 490-point k-mesh for the density and further k-points of its own for the field's response): 3.8 min on 16 vCPUs (AMD EPYC).", "pydefect, finite-size charge corrections, 34 runs: 2 to 4 s each on 4 vCPUs, summing to 86 s.", "Our DFT code, r²SCAN relaxation of a supercell's atoms, to compare its spins, 4 runs (47 atoms, 1 k-point): from 98 s (3 steps) to 10 min (spin-polarised, 7 steps) on 4 vCPUs (Intel Xeon), summing to 19 min.", "Our DFT code, HSE06 single point of a supercell, to compare its spins, 2 runs (47 atoms, 1 k-point): 66 s and 11 min (spin-polarised) on 4 vCPUs (Intel Xeon).", "Our DFT code, HSE06 single point of the perfect supercell for the step to the valence-band top (48 atoms, 1 k-point): 25 s on 16 vCPUs (Intel Xeon).", "Our DFT code, HSE06 single point with band edges for the step to the valence-band top (12 atoms, 100 k-points): 46 s on 16 vCPUs (Intel Xeon).", "Its runs, timed or not, include those on the perfect crystal, and the semilocal search for the defect's structures."]}}